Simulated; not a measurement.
{"formula": "Na3TbHo2S6", "space_group": "C2/m", "property": "band gap", "method": {"name": "HSE06, without phonons or spin–orbit coupling", "program": "our DFT code", "known_error": "In our tests on six semiconductors with 4f electrons in the core, HSE06's gap was narrower than the measured one, mostly an edge of absorption, by 0.35 eV on average and by up to 0.6."}, "notes": ["HSE06's band edges were sought on its k-mesh, at points where the ground state's bands lie at or near their edges, and where its own levels pointed to a narrower gap. So a place that symmetry doesn't fix is usually taken from those bands, and is only rough.", "Real 4f levels can lie within the gap, and absorb light below it.", "Coordinates of k are in the reciprocal axes of the conventional cell.", "The remaining notes are on the crystal's structure and ground state.", "Tb and Ho are calculated as trivalent, with their 4f electrons held in the core, so those moments and levels are left out. Their PAW files are pslibrary's, regenerated with an added f projector that was set by agreement with VASP."], "structure": {"cell": {"a": 6.865, "b": 11.89, "c": 6.998, "beta": 109.09}, "sites": [["Na", "2a", 0, 0, 0], ["Na", "4g", 0, 0.3334, 0], ["Tb", "2d", 0, 0.5, 0.5], ["Ho", "4h", 0, 0.1667, 0.5], ["S", "4i", 0.2403, 0, 0.7281], ["S", "8j", 0.2439, 0.3321, 0.7278]], "relaxed_in": "r²SCAN", "starting_structure": "a calculated one from the Alexandria database"}, "values": {"band_gap_eV": 3.21, "gap_type": "indirect", "valence_top_at": "Γ", "conduction_bottom_at": "zone-boundary point k = (0, 1, 0)", "least_direct_gap_eV": 3.59, "least_direct_gap_at": "near k = (0, 0.85, 0)"}, "ground_state": {"method": "r²SCAN", "program": "our DFT code", "energy_above_hull_meV_per_atom": 0, "band_gap_eV": 2.67, "magnetic_order_without_4f_moments": "none"}, "run_times": {"this_property": ["Our DFT code, HSE06 single point with band energies (12 atoms, 36 k-points, bands at 4 k-points): 71 s on 16 vCPUs (AMD EPYC)."]}}